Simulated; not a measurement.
{"formula": "La2Ag6Ga3", "space_group": "P-62m", "property": "relaxed structure and formation energy", "method": {"name": "r²SCAN", "program": "dft", "known_error": "On alloys and other crystals with few anions or none in our tests, it missed measured formation enthalpies by 0.05 eV per atom and volumes by 1.5% on average. Its competing phases and elements may have used any of our builds. Put on one zero, their energies agreed within 0.13 meV per atom in nine of ten, but about one magnetic run in fifty ended in another state."}, "notes": ["A learned potential took the relaxation's first steps, and DFT finished it. No distortion of lower symmetry was looked for, except any that an order of spins or orbitals brings, so the crystal may be unstable against one.", "The hull is built from a list of measured and predicted phases of these elements, in the same method. Most of those were relaxed by a learned potential and then loosely by DFT, which in a few left the potential's cell as it was.", "In our tests the cohesive energies of 22 transition metals missed by 0.4 eV per atom on average, and a compound carries its elements' errors in proportion.", "The states at the Fermi level are averaged over about 0.1 eV.", "A label such as Ag1 counts that element's sites, in the structure's order.", "The formation energy is relative to double hcp La, fcc Ag and α-Ga.", "Our list of phases has no other structure of this formula, so none was compared."], "structure": {"cell": {"a": 7.837, "c": 4.43}, "sites": [["La", "2c", "1/3", "2/3", 0], ["Ag", "3f", 0.203, 0, 0], ["Ag", "3g", 0.7118, 0, 0.5], ["Ga", "3g", 0.3796, 0, 0.5]], "relaxed_in": "r²SCAN", "before_relaxation": {"source": "a calculated one from the Alexandria database", "space_group": "P-62m", "cell": {"a": 7.888, "c": 4.459}, "sites": [["La", "2c", "1/3", "2/3", 0], ["Ag", "3f", 0.2049, 0, 0], ["Ag", "3g", 0.7143, 0, 0.5], ["Ga", "3g", 0.384, 0, 0.5]]}}, "values": {"formation_energy_eV_per_atom": -0.309, "energy_above_hull_meV_per_atom": 79, "cohesive_energy_eV_per_atom": 3.36, "band_gap_eV": 0.0, "states_at_fermi_level_per_eV_per_atom": 0.41, "unenhanced_sommerfeld_coefficient_mJ_per_K2_per_mol_of_atoms": 0.98, "density_g_per_cm3": 7.99, "volume_Å3_per_atom": 21.42, "magnetic_order": "none", "dimensions_of_bonding": 3, "is_polar": false, "nearest_neighbours_Å": {"Ag–Ga": 2.6, "La–Ag": 3.25}, "neighbours": {"La": "9 Ag (3 at 3.25 and 6 at 3.57 Å) and 6 Ga at 3.30 Å", "Ag1": "2 Ga at 2.61 Å, 6 Ag (2 at 2.76 and 4 at 2.99 Å) and 2 La at 3.25 Å", "Ag2": "3 Ga (1 at 2.60 and 2 at 2.69 Å), 4 Ag at 2.99 Å and 4 La at 3.57 Å", "Ga": "5 Ag (1 at 2.60, 2 at 2.61 and 2 at 2.69 Å) and 4 La at 3.30 Å"}, "lowest_mixture_of_other_formulas": [{"formula": "LaGa2", "space_group": "P6/mmm", "share_of_atoms": 0.409, "formation_energy_eV_per_atom": -0.819, "structure_is_from": "the Materials Project"}, {"formula": "Ag", "share_of_atoms": 0.38}, {"formula": "La14Ag51", "space_group": "P-6", "share_of_atoms": 0.211, "formation_energy_eV_per_atom": -0.253, "structure_is_from": "the Materials Project"}], "energy_above_that_mixture_meV_per_atom": 79}, "notes_on_the_results": {"notes": ["No lower state came from starting with parallel or opposed spins."]}, "run_times": {"relaxation_and_ground_state": ["The learned potential PET-MAD, first guess at the structure, which DFT may not use (11 atoms): 9 s on 4 vCPUs (AMD EPYC).", "r²SCAN single point, 8 runs (11 atoms): from 9 s (200 k-points, light settings) to 47 s (200 k-points, spin-polarised, light settings) on 4 vCPUs, summing to 3.6 min.", "r²SCAN single point, 3 runs (22 atoms, spin-polarised, light settings): from 18 s (100 k-points) to 50 s (144 k-points) on 16 vCPUs (Intel Xeon), summing to 88 s.", "r²SCAN relaxation, 2 runs (11 atoms): 11 s (539 k-points, 4 steps) and 14 s (225 k-points, 5 steps) on 16 vCPUs.", "r²SCAN single point with band energies (11 atoms, 225 k-points, bands at 116 k-points): 30 s on 16 vCPUs (AMD EPYC).", "Together these used 53 vCPU-minutes."]}}